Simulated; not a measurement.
{"formula": "Ba2Zn2As3", "space_group": "C2/m", "property": "refractive index and optical absorption", "method": {"name": "r²SCAN+rVV10 by independent particles, moved to HSE06's gap, without excitons, local fields, phonons or spin–orbit coupling", "program": "dft", "known_error": "In our tests on 54 crystals with direct gaps over 1.2 eV, it missed the refractive index measured below the gap by 3% on average, while Abbe numbers were about a quarter too high, and absorption near the edge was often only half the measured."}, "notes": ["Coordinates of k are in the reciprocal axes of the conventional cell."], "caution": "Some of these results are doubtful; see the notes after them.", "values": {"refractive_index_at_long_wavelengths": 3.38, "electronic_permittivity": 11.4, "refractive_index_at_589_nm": 3.83, "refractive_index_at_589_nm_by_polarisation": {"at 54° from c": 3.68, "along b": 3.8, "at 17° from a": 4.02}, "birefringence_at_long_wavelengths": 0.171, "birefringence_at_589_nm": 0.341, "abbe_number": null, "onset_of_direct_absorption_at_1_per_μm_eV": 1.04, "onset_above_band_gap_eV": 0.48, "onset_of_direct_absorption_at_10_per_μm_eV": 1.61, "direct_absorption_at_589_nm_per_μm": 15, "efficiency_of_an_ideal_solar_cell_0.5_μm_thick_by_direct_absorption_percent": 13.7}, "structure": {"cell": {"a": 16.971, "b": 4.372, "c": 12.284, "beta": 126.45}, "sites": [["Ba", "4i", 0.108, 0, 0.4484], ["Ba", "4i", 0.2336, 0, 0.8371], ["Zn", "4i", 0.0837, 0, 0.1402], ["Zn", "4i", 0.4633, 0, 0.1865], ["As", "4i", 0.1016, 0, 0.9486], ["As", "4i", 0.3586, 0, 0.721], ["As", "4i", 0.4305, 0, 0.3773]], "relaxed_in": "r²SCAN+rVV10", "starting_structure": "a calculated one, made by putting other elements into a structure from the Materials Project or the Crystallography Open Database and relaxing it with the learned potential PET-OMat"}, "ground_state": {"method": "r²SCAN+rVV10", "program": "dft", "energy_above_hull_meV_per_atom": 22, "magnetic_order": "none"}, "notes_on_the_results": {"notes": ["Every transition is moved up by 0.33 eV, which makes the least direct gap 0.62 eV, as in HSE06. The band gap in HSE06 is 0.57 eV, and without phonons nothing is absorbed between the two.", "The transition across r²SCAN+rVV10's least direct gap, at a point near k = (0.67, 0, 0.07), is weak: its Kane energy 2|p|²/m is 0.07 eV, as a mean over polarisations. The first transition at that point whose mean Kane energy is 1 eV or more lies 1.60 eV higher.", "Direct absorption that is under 1 per μm, but can still matter in a thick piece, begins at the least direct gap of 0.62 eV.", "Some polarisation reaches 1 per μm at 0.63 eV, but from 0.73 to 0.94 eV none does, and only at 1.19 eV do they all. The first polarisation lies along b and the last at 7° from c, 90° apart. In between, the strongest absorption falls back to 0.52 per μm, at 0.80 eV.", "Up to 8 eV, the mean ε₂, smoothed, has a peak of 14 at 4.2 eV.", "Light of 589 nm lies above the direct gap, so the index there is the real part of a complex one, which we haven't tested and which can change fast with the wavelength. The mean index rises by 0.3226 from 656 to 486 nm, for an Abbe number of 8.8, which doesn't count, since the crystal absorbs at or near those wavelengths.", "Sunlight (AM1.5G) offers 63.9 mA/cm² above the band gap of 0.57 eV, of which a film 500 nm thick on a mirror, with no reflection at its front, absorbs 50.0. With only the radiative loss of a perfect absorber with that gap, a film's efficiency would be 13.7%. That is as uncertain as the absorption near the edge.", "The shift exceeds the gap that it corrects, so the strength of the absorption near the edge is uncertain. Local fields, which are strong in a molecule or a molecular ion, would lower the index most along its bonds, and can halve the birefringence.", "A weaker band lies below the main absorption, and the onset at 1 per μm may be either's.", "The onsets share the error of HSE06's gap. In our tests on 27 semiconductors to which it gave under 1 eV, HSE06 missed the measured gap by 0.2 eV on average.", "The remaining notes are on the crystal's structure and ground state.", "In r²SCAN+rVV10, a gap as narrow as this crystal's is often half the real one, or less."]}, "run_times": {"this_property": ["HSE06 single point with band energies, 4 runs (14 atoms, 48 k-points): from 52 s (bands at 6 k-points) to 60 s (bands at 10 k-points) on 16 vCPUs (AMD EPYC), summing to 3.8 min.", "r²SCAN+rVV10 single point with independent-particle optics, 2 runs (14 atoms, 108 k-points): 30 s (1 k-point for the optics, 39 empty bands) and 6.6 min (87 empty bands) on 16 vCPUs (AMD EPYC).", "Together these used 2.9 vCPU-hours."]}}